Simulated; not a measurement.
{"formula": "Ca2Zn2In3", "space_group": "Cmcm", "property": "orbital make-up of the electronic states", "method": {"name": "r²SCAN, with Löwdin's projections of the states", "program": "our DFT code", "known_error": "In our tests on 61 crystals, our DFT code and VASP agreed within 0.05 eV on a centre and 1 point on a share nine times in ten, but another choice of orbitals often changes a share by 10 to 60% of itself, and typically moves a centre by 0.1 eV, or by 0.3 for an early metal's d and 0.7 for a metal's p."}, "notes": ["Our DFT code projects the states on free atoms' orbitals, made orthogonal by Löwdin's method, and our own script averages over energy, so counts and shares are approximate.", "A shell's centre is the mean energy of the middle 80% of its filled states, over all its element's atoms, and its marks are the means around their 10% and 90% points. Its count includes its share of the bonds, so a formally empty shell has one too.", "In our tests against measurement (in arXiv:1505.05245 and arXiv:2007.11150), r²SCAN put the d states of Zn and Cd 1.6 to 3.2 eV too high.", "Energies are from the Fermi level, and states are counted down to −17 eV. A shell may have gaps between its marks, so its centre is a mean and needn't be a level. Weight in a distant band can pull a mark far out, and the centre too.", "Densities of states are of both spins, and are converged to about 5%, except beside narrow peaks and in dips. Those at the Fermi level are averaged over about 0.1 eV, so beside a steep edge they take in its tail.", "The rest of the states lies in shells that aren't named, such as most elements' outer s, or in no orbital, as between the atoms. Most metals' empty p shells aren't projected on, so their neighbours' counts and shares take in part of that weight.", "The empty d shell of Ca is projected on for the shares, and not for the counts.", "The d shell of Ca is wide enough to take in part of the neighbours' states, so its weight at the Fermi level can be too high.", "These states are calculated without spin–orbit coupling, which would split In 5p."], "structure": {"cell": {"a": 4.563, "b": 20.145, "c": 7.525}, "sites": [["Ca", "4c", 0, 0.0529, 0.25], ["Ca", "4c", 0, 0.8374, 0.25], ["Zn", "8f", 0, 0.313, 0.5693], ["In", "4c", 0, 0.2244, 0.25], ["In", "8f", 0, 0.4353, 0.0658]], "relaxed_in": "r²SCAN", "starting_structure": "a calculated one from the Alexandria database"}, "values": {"filled_shells": {"Zn 3d": {"electrons_per_atom": 10.0, "centre_eV": -7.41, "lower_mark_eV": -7.7, "upper_mark_eV": -7.2}, "In 5s": {"electrons_per_atom": 1.4, "centre_eV": -5.66, "lower_mark_eV": -8.0, "upper_mark_eV": -2.1}, "In 5p": {"electrons_per_atom": 3.0, "centre_eV": -2.07, "lower_mark_eV": -5.8, "upper_mark_eV": -0.3}}, "states_at_the_fermi_level_per_eV_per_atom": 0.44, "mean_states_per_eV_per_atom_in_ranges_from_the_fermi_level": {"−1.5 to 0 eV": 0.51, "−0.3 to 0 eV": 0.54, "0 to 0.3 eV": 0.41, "0 to 1.5 eV": 0.32}, "shares_at_the_fermi_level_percent": {"In 5p": 58, "Ca 3d": 29, "In 5s": 3, "Zn 3d": 1, "the rest": 9}, "states_at_the_fermi_level_per_eV_per_atom_of_its_element": {"Ca 3d": 0.45, "Zn 3d": 0.009, "In 5s": 0.029, "In 5p": 0.6}}, "ground_state": {"method": "r²SCAN", "program": "our DFT code", "energy_above_hull_meV_per_atom": 115, "magnetic_order": "none"}, "notes_on_the_results": {"notes": ["Within 1.5 eV of the Fermi level the density of states, per eV and atom and averaged over about 0.1 eV, is highest (0.61) at −0.45 eV. It stays above half of that from −2.43 to +0.53 eV, which reaches beyond those 1.5 eV. Within 1.5 eV of the Fermi level it is lowest (0.20) at +0.85 eV."]}, "run_times": {"this_property": ["Our DFT code, r²SCAN single point with density of states, 2 runs (14 atoms, 320 k-points, 2,025-point k-mesh for the density of states): 45 s to 3.2 min each on 16 vCPUs.", "Of these, the runs added for the analysis of the shells (methods run: r²SCAN) used 51 vCPU-minutes.", "Of these, the runs added for the analysis of the Fermi level (methods run: r²SCAN) used 12 vCPU-minutes.", "A calculation may also rest on runs that weren't added for it."]}}